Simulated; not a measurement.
{"formula": "Rb2CuTaS4", "space_group": "Fddd", "property": "spin–orbit splittings at the band edges", "method": {"name": "r²SCAN with spin–orbit coupling", "program": "dft", "known_error": "In our tests on 11 semiconductors with no atom heavier than tellurium, r²SCAN's split-off energies were typically 5% under the measured ones (in Carrier and Wei, arXiv:cond-mat/0403409), while its gaps are usually too narrow, and its spin splittings have had only one test against measurement (Sakano et al., arXiv:1205.3005)."}, "notes": ["The bands, and so the gap, were made self-consistent with spin–orbit coupling, with no atom moved.", "The crystal has an inversion, which with time reversal keeps every level twofold, so no band's spins are split.", "Coordinates of k are in the reciprocal axes of the conventional cell.", "The remaining notes are on the crystal's structure and ground state.", "r²SCAN+rVV10 puts Cu's and Ag's filled d levels too high, so such a compound's gap is typically 0.6 to 1.1 eV too narrow, and can close."], "values": {"r²SCAN_gap_without_the_coupling_eV": 2.61, "r²SCAN_gap_with_the_coupling_eV": 2.58, "valence_top_at": "near k = (0.52, 0.02, 0.94)", "conduction_bottom_at": "near k = (0, 0.17, 0.67)", "valence_spin_splitting_meV": 0, "valence_spin_splitting_coefficient_α_eV_Å": 0, "conduction_spin_splitting_meV": 0, "conduction_spin_splitting_coefficient_α_eV_Å": 0}, "structure": {"origin_choice": 2, "cell": {"a": 5.555, "b": 13.391, "c": 23.633}, "sites": [["Rb", "16g", 0.125, 0.125, 0.4467], ["Cu", "8a", 0.125, 0.125, 0.125], ["Ta", "8b", 0.125, 0.125, 0.625], ["S", "32h", 0.1182, 0.2771, 0.9296]], "relaxed_in": "r²SCAN+rVV10", "starting_structure": "a measured one from the Crystallography Open Database"}, "ground_state": {"method": "r²SCAN+rVV10", "program": "dft", "energy_above_hull_meV_per_atom": 0, "magnetic_order": "none"}, "notes_on_the_results": {"notes": ["Without the coupling, neither edge is a threefold level that lies clear of the other bands, so no split-off energy is given."]}, "run_times": {"this_property": ["r²SCAN single point, 2 runs (16 atoms): 15 s (20 k-points) and 26 s (120 k-points) on 4 vCPUs (AMD EPYC).", "r²SCAN single point with band energies (16 atoms, 20 k-points, bands at 64 k-points): 13 s on 16 vCPUs (AMD EPYC).", "r²SCAN single point with band energies (16 atoms, 20 k-points, bands at 27 k-points): 26 s on 4 vCPUs (AMD EPYC).", "r²SCAN+SOC single point with band energies (16 atoms, 20 k-points, with a search for the band edges over many further k-points): 13 s on 16 vCPUs (AMD EPYC).", "Together these used 11 vCPU-minutes."]}}